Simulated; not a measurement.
{"formula": "Zr2Pd2AlBi", "space_group": "I-42d", "property": "band gap", "method": {"name": "HSE06, without phonons or spin–orbit coupling, but for the values that name the coupling", "program": "dft", "known_error": "In our tests on nine compounds of Pd, Pt or Ir without moments, none an oxide, fluoride or chloride, HSE06 missed the measured gap by 0.3 eV on average, either way."}, "notes": ["The change that spin–orbit coupling makes to the gap is from HSE06 made self-consistent with it."], "values": {"band_gap_eV": 0.7, "gap_type": "direct", "valence_top_at": "Γ", "conduction_bottom_at": "Γ", "least_direct_gap_eV": 0.7, "band_gap_with_spin_orbit_eV": 0.67, "least_direct_gap_with_spin_orbit_eV": 0.67}, "structure": {"cell": {"a": 6.343, "c": 12.669}, "sites": [["Zr", "8c", 0, 0, 0.2448], ["Pd", "8d", 0.2329, 0.25, 0.125], ["Al", "4a", 0, 0, 0], ["Bi", "4b", 0, 0, 0.5]], "relaxed_in": "r²SCAN", "starting_structure": "a calculated one from the Open Quantum Materials Database"}, "ground_state": {"method": "r²SCAN", "program": "dft", "energy_above_hull_meV_per_atom": 13, "band_gap_eV": 0.61, "band_gap_with_spin_orbit_eV": 0.58, "magnetic_order": "none"}, "notes_on_the_results": {"notes": ["The coupling changes the ground state's gap, and its direct gaps on average, by so little that the bands are taken not to be inverted by it."]}, "run_times": {"this_property": ["HSE06 single point with band energies, 2 runs (12 atoms): 33 s (32 k-points, bands at 4 k-points) and 69 s (75 k-points, bands at 6 k-points) on 16 vCPUs (AMD EPYC).", "HSE06+SOC single point with band energies (12 atoms, 75 k-points, bands at 1 k-point): 4.2 min on 32 vCPUs (AMD EPYC).", "Together these used 2.7 vCPU-hours."]}}